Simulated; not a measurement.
{"formula": "BaAs3", "space_group": "C2/m", "property": "dilute substitutional solute", "of": {"solute": "Si"}, "method": {"name": "r²SCAN+rVV10 supercell, relaxed in a fixed cell and corrected for its strain", "program": "dft", "known_error": "In pure non-magnetic metals, plain r²SCAN missed 22 measured heats of solution by 0.13 eV on average and up to 0.5, 32 changes of volume by 0.6 Å³ and up to 3.8, with transition metals' the worst, and 18 bindings with a vacancy by 0.07 eV and up to 0.2, and all three heats at saturation were 0.3 to 0.7 eV too high; no compound was checked."}, "notes": ["One atom of Si took the place of one of As or Ba in a supercell of 48 atoms that repeats every 10.2 Å, and the atoms were relaxed in the fixed cell. Each of three unlike sites was calculated.", "An element's sites are numbered in the order in which the structure lists them."], "caution": "The crystal's structure or ground state is in some doubt; see the notes after the results.", "structure": {"cell": {"a": 10.164, "b": 7.783, "c": 6.046, "beta": 113.39}, "sites": [["Ba", "4i", 0.1634, 0, 0.3371], ["As", "4i", 0.4953, 0, 0.2027], ["As", "8j", 0.1391, 0.2348, 0.8173]], "relaxed_in": "r²SCAN+rVV10", "starting_structure": "a calculated one from the Materials Project"}, "values": {"replaces": "As", "site": ["As", "4i", 0.4953, 0, 0.2027], "heat_of_solution_from_its_element_eV": 0.12, "chemical_potential_of_the_replaced_atom_for_that_heat_from_its_element_eV": -0.2, "heat_of_solution_at_saturation_eV": 0.45, "change_of_volume_Å3_per_solute_atom": -2.9}, "ground_state": {"method": "r²SCAN+rVV10", "program": "dft", "energy_above_hull_meV_per_atom": 0, "magnetic_order": "none"}, "notes_on_the_results": {"notes": ["Its heat of solution on As1 is 0.12 eV, counted from Si (space group Fd-3m). That is for the growth of the host that favours the solute most, with a chemical potential, counted from the element at 0 K, of −0.20 eV for As, in equilibrium with solid BaAs₂ from the Materials Project. The heat would be 0.85 eV on As2 and 1.72 eV on Ba, in the growth that favours each. So those differences needn't be site preferences. The Si prefers the site of As1 to that of Ba by 2.09 eV where the host is grown poorest in As, and the site of As1 to that of Ba by 1.43 eV where it is poorest in Ba. At saturation the heat on As1 is 0.45 eV, with chemical potentials, counted from the elements at 0 K, of −0.19 eV for Si and −0.06 eV for As, in equilibrium with solid SiAs₂ from the Materials Project and solid Ba₂SiAs₄ from our own calculations. That heat depends on how stable solid Ba₂SiAs₄ really is, for which only a predicted structure was used. The higher the heat at saturation, the less dissolves.", "With the Si on As1, relaxing moves the nearest atoms: 3 As by 0.06 Å inwards. The Si ends 0.03 Å off the site, and as nearest neighbours has 3 As at 2.41 Å. By the cell's stress and the host's bulk modulus, each atom of Si would shrink the crystal by 2.9 Å³, or 11% of a mean atom's volume. This state has no moments, and no run started with one on the solute.", "On As2 the Si would change the volume by −1.7 Å³, and has 2 As at 2.39 Å. On Ba it would change the volume by −6.1 Å³, ends 1.02 Å off the site, and has 3 As at 2.57 Å.", "No site between the atoms was calculated. Each cell was relaxed again after the Si had been pushed 0.3 Å off its place, so that no symmetry could hold it. That gained no more than 0.02 eV. A lower form may still have been missed. Zero-point motion and the entropy of vibrations are left out.", "The remaining notes are on the crystal's structure and ground state.", "Learned potentials relaxed some other structures of this formula and put them higher, and DFT didn't calculate them, so one may still be lower."]}, "run_times": {"this_property": ["Choice of a supercell: 2 s on 16 vCPUs (Intel Xeon).", "r²SCAN+rVV10 single point, 6 runs: from 13 s (8 atoms, 720 k-points) to 3.3 min (48 atoms, 120 k-points) on 16 vCPUs (AMD EPYC), summing to 7.9 min.", "r²SCAN+rVV10 relaxation in a fixed cell, 9 runs (48 atoms, 20 k-points): from 56 s (5 steps) to 1.8 min (8 steps) on 16 vCPUs (AMD EPYC), summing to 13 min.", "Together these used 5.5 vCPU-hours.", "Its runs, timed or not, include those on the perfect crystal, but not any shared ones behind its elements' energies and its competing phases."]}}